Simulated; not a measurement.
{"formula": "Mg3Ir2Ga9", "space_group": "Immm", "property": "electric field gradients and quadrupole couplings", "method": {"name": "r²SCAN", "program": "dft", "known_error": "These runs use's own PAW data, which differ from the ground state's."}, "notes": ["The gradients are for atoms at rest. Vzz is the tensor's principal value of largest size. A coupling is the size of eQVzz/h, for the isotope's tabulated quadrupole moment Q (Stone, IAEA, INDC(NDS)-0833, 2021). A site's number counts its element's sites in the structure's order.", "Spin–orbit coupling is left out, which can move the gradients at and beside Ir. In our tests it moved some heavy elements' by next to nothing, and Bi's in Bi₂Se₃ by over half."], "caution": "Some of these results are doubtful; see the notes after them.", "structure": {"cell": {"a": 4.115, "b": 9.736, "c": 11.634}, "sites": [["Mg", "2a", 0, 0, 0], ["Mg", "4i", 0, 0, 0.2958], ["Ir", "4h", 0, 0.159, 0.5], ["Ga", "2d", 0.5, 0, 0.5], ["Ga", "8l", 0, 0.2881, 0.1404], ["Ga", "8l", 0, 0.3691, 0.357]], "relaxed_in": "r²SCAN", "starting_structure": "a calculated one from the Alexandria database"}, "values": {"sites": {"Mg1": {"Vzz_1e21_V_per_m2": 1.45, "asymmetry": 0.18, "isotope": "25Mg", "quadrupole_coupling_size_MHz": 6.96, "highest_NQR_line_MHz": 2.07}, "Mg2": {"Vzz_1e21_V_per_m2": -1.14, "asymmetry": 0.72, "isotope": "25Mg", "quadrupole_coupling_size_MHz": 5.47, "highest_NQR_line_MHz": 1.52}, "Ir": {"Vzz_1e21_V_per_m2": 5.09, "asymmetry": 0.72, "Vzz_axis": "along b", "isotope": "191Ir", "quadrupole_coupling_size_MHz": 100, "highest_NQR_line_MHz": 54.4}, "Ga1": {"Vzz_1e21_V_per_m2": 12.9, "asymmetry": 0.65, "isotope": "69Ga", "quadrupole_coupling_size_MHz": 53.3, "highest_NQR_line_MHz": 28.5}, "Ga2": {"Vzz_1e21_V_per_m2": -3.52, "asymmetry": 0.73, "isotope": "69Ga", "quadrupole_coupling_size_MHz": 14.6, "highest_NQR_line_MHz": 7.89}, "Ga3": {"Vzz_1e21_V_per_m2": -2.48, "asymmetry": 0.19, "isotope": "69Ga", "quadrupole_coupling_size_MHz": 10.3, "highest_NQR_line_MHz": 5.16}}}, "ground_state": {"method": "r²SCAN", "program": "dft", "energy_above_hull_meV_per_atom": 75, "magnetic_order": "none"}, "notes_on_the_results": {"notes": ["At Ir, a coarser mesh of k-points changes the gradient by 7%.", "By Löwdin's projections in the DFT code, Ir's d orbitals hold 8.21 electrons, and dxy + dx²−y² − (dxz + dyz)/2 − dz² is +0.02, with z along the axis of Vzz. These counts move charge from anions to cations, so they compare only between sites with like neighbours, and to about 0.03 electron. A positive imbalance makes Vzz more positive, but uneven p orbitals, which aren't counted, often outweigh it.", "The gradient at Ir is less sure than the known error says.", "At Mg1, Mg2, Ga1, Ga2 and Ga3, a coarser mesh of k-points may change the gradient by up to a quarter, or by 0.04 × 10²¹ V/m² where it is small."]}, "run_times": {"this_property": ["r²SCAN single point with electric field gradients (14 atoms, 864 k-points): 2.1 min on 4 vCPUs (Intel Xeon).", "r²SCAN single point with electric field gradients on a coarser k-mesh as a check (14 atoms, 375 k-points): 54 s on 4 vCPUs (Intel Xeon).", "r²SCAN single point (14 atoms, 375 k-points): 19 s on 16 vCPUs (AMD EPYC).", "Together these used 17 vCPU-minutes."]}}